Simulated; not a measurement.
{"property": "binding of a point defect to a dislocation", "host": "InP", "host_structure": "zinc-blende", "dislocation": "90° Shockley partial", "burgers_vector": "1/6⟨112⟩, 2.41 Å long", "line": "⟨110⟩", "glide_plane": "{111}", "core": "In core", "form": "glide set, with the double-period reconstruction", "defect": "Al in place of In", "series": ["Substitutes for In, and its vacancy, at the 90° Shockley partial (In core; double period) in InP, by defect", "Al in place of In at the dislocations of InP, by dislocation"], "definition": "The defect's energy in the perfect crystal less that at its best place found at the core, each over the same cell without it, so that a positive value means attraction. The defect is defined by the atoms added and removed, and may take any shape. The main value has the Fermi level 64% of the way up each method's own gap, which is about as near to the middle as the clean cores stay neutral in HSE06, and on each side the charge that HSE06 makes stable there, among those found. The cores' own bands keep their filling.", "cell": "A periodic cell of 576 atoms, 16.7 Å long along the line, has two straight dislocations of opposite sign, joined by a ribbon of intrinsic stacking fault. Each lies 20 Å from the nearest other, and the cell was strained to cancel its mean stress, except along the line. The two cores are chemically unlike, and can carry opposite charges, which shifts each one's electrostatic potential. One dislocation takes the defect.", "method": "Plane-wave PAW DFT in our DFT code, at 0 K, with no vibrations or spin–orbit coupling. Every run has a cutoff of 330 eV (the middle of its fade, and below the program's default for many elements) and Gaussian smearing of 0.01 eV. r²SCAN relaxed the structures, at its own lattice. The values in HSE06 and a dielectric-dependent r²SCAN hybrid (10.3% exact exchange, which is 1/ε∞ in r²SCAN) are single points on those. Each supercell's energy follows our DFT code's search for lower electronic states, magnetic ones included. The reference is a perfect supercell of 576 atoms with the same length along the line. Forces are under 0.02 eV/Å, at the k-point (¼, ¼, ¼). Charged cells have Kumagai and Oba's correction, with r²SCAN's static permittivity (a mean of 12.7), and the two cells are aligned by the potential at the atoms farthest from the cores. A charge counts only where our own test finds its carriers bound to the defect, and not spread through the cell or along a core. A carrier that only a hybrid's own relaxation would trap is missed.", "search": "At the core the learned potential PET-MAD made 64 relaxations, from unlike sites and from random leaps. At each charge of the main search another learned potential relaxed 44 starts. DFT relaxed 23 structures: the lowest of those and some sites picked for their strain or bonding, and at other charges its own lowest and some with a bond opened. The perfect crystal was searched likewise, with 3 in DFT.", "known_errors": "This kind of calculation missed its small check against measurements. In Si, r²SCAN binds neutral O 44% and neutral B 90% more strongly than measured, and neutral Au 53% more weakly, though measurements average over sites. A weaker check of sites, mostly against images of nitride alloys, passed with 9 of 10: in eight cases in GaN, AlN and diamond (four from one experiment) r²SCAN puts the solute on the observed side of the core, as its size alone would, and in GaN it picks the dislocation that gathers more Al, but not the one that gathers more Mg. Binding energies in other hosts, and the charge levels, are unchecked. In 15 repeats, a cell with 1.8 times the atoms changed r²SCAN's binding by 0.025 eV (3%) on average, and by up to 0.08 eV (20%) for a charged dopant in GaAs. In 5, a longer line changed it by 0.016 eV (1%) on average. In 29 random cases, two searches from different seeds, one twice as wide and neither with exchanges of atoms, gave main values within 0.05 eV in 25. For a vacancy and an interstitial in SiC they differed by 0.6 and 0.7 eV (19 and 66%). In 6 cases the energy at some charge differed by over 0.1 eV, so the other charges and the levels are less sure. On 67 bindings in 14 semiconductors, r²SCAN in VASP differed by 0.024 eV (2%) on average, and at most by 0.18 eV (43%), for Cu in InP. That leaves out five in which VASP ended in another spin state, and those in which it gave no value. In 58 tests of r²SCAN, PBEsol and RPBE on small cells, these settings gave forces within 0.5% of those at 600 eV with the default cores.", "charge": {"at_the_core": 0, "in_the_perfect_crystal": 0}, "binding_energy_eV": {"r²SCAN": 0.16, "HSE06": 0.17, "dielectric-dependent r²SCAN hybrid": 0.17}, "agreement": "All find attraction. They span 0.01 eV, or 6% of their mean size.", "by_charge": {"+3": {"r²SCAN at the core": "4 P at 2.36–2.39 Å, 1.0 μB, but not stable while the clean core is neutral, so the core itself may hold these carriers", "r²SCAN in the perfect crystal": "not calculated"}, "+2": {"r²SCAN at the core": "4 P at 2.37–2.39 Å, 0.0 μB, but not stable while the clean core is neutral, so the core itself may hold these carriers", "r²SCAN in the perfect crystal": "leaves holes in a band"}, "0": {"r²SCAN at the core": "4 P at 2.37–2.39 Å, 0.0 μB", "r²SCAN in the perfect crystal": "4 P at 2.40 Å, 0.0 μB", "binding_eV": {"r²SCAN": 0.16, "HSE06": 0.17}}, "−2": {"r²SCAN at the core": "changes the other dislocation's bonds, probably by passing carriers to it", "r²SCAN in the perfect crystal": "leaves electrons in a band"}}, "charge_levels": {"about": "Transitions between the charges that count, in eV above the perfect crystal's valence edge, so with no shallow, hydrogen-like ones. HSE06 has only the charges that r²SCAN makes stable in or near its gap, at the core or in the crystal. The core's are given only within the window in which the clean core stays neutral, as judged by the clean array's bands and by opening a bond to trap two carriers.", "r²SCAN": {"crystal's_gap": 1.03, "in_the_perfect_crystal": "none found", "window": [0.54, 1.03], "at_the_core": "none found", "binding_eV_with_the_Fermi_level_at_the_window's_ends": [0.18, 0.16]}, "HSE06": {"crystal's_gap": 1.36, "in_the_perfect_crystal": "none found", "window": [0.82, 1.35], "at_the_core": "none found", "binding_eV_with_the_Fermi_level_at_the_window's_ends": [0.19, 0.17]}}, "by_place": {"about": "r²SCAN's binding at each unlike place that it relaxed, with the charge 0 there and in the perfect crystal.", "columns": ["x from the core's middle (Å)", "y", "the clean site's volume (% over the crystal's)", "nearest atoms", "binding (eV)"], "rows": [[-1.4, 4.3, -3.7, "4 P at 2.37–2.39 Å", 0.16], [2.1, 4.3, -4.1, "4 P at 2.36–2.40 Å", 0.15], [2.1, 4.3, -2.6, "4 P at 2.37–2.40 Å", 0.14], [-1.5, 4.3, -4.2, "4 P at 2.37–2.41 Å", 0.13], [9.4, -9.4, 0.0, "4 P at 2.40–2.41 Å", 0.0, "between the dislocations"], [-0.8, 1.0, 4.5, "3 P + 1 In at 2.37–2.72 Å", -0.23], [3.0, 1.0, 8.8, "3 P + 1 In at 2.37–2.71 Å", -0.26]]}, "structures_in_r²SCAN": {"about": "Of the main states. Atoms are given in Å from the guest, with z along the line, and at the core y normal to {111}. The crystal's nearest neighbours are 2.56 Å apart. A Löwdin charge depends on its basis, and suits only a comparison of the two places.", "clean_core": {"period_ang": 8.35, "in_8.35_ang_of_line": {"rings_of_3_4_5_or_7_atoms": {"5": 4, "7": 8}, "atoms_without_their_four_usual_neighbours": {"In bonded to 1 In and 3 P": 4}}, "shortest_and_longest_bonds_ang": {"In–P": [2.5, 2.69], "In–In": [2.79, 2.79]}, "least_and_greatest_bond_angle_deg": [94, 139]}, "at_the_core": {"ang_from_the_core's_middle": 4.5, "side": "the extra half-plane's (compressed)", "clean_site's_Voronoi_volume_percent_over_the_crystal's": -3.7, "clean_site's_neighbours": {"P": 4}, "electron's_potential_energy_at_the_clean_site_over_the_far_atoms'_eV": 0.4, "nearest_atoms": "4 P at 2.37–2.39 Å", "ang_off_its_site": 0.01, "host_atoms_that_moved_over_0.3_bonds": 0, "Lowdin_charge_e": 0.41, "moment_added_to_the_cell_muB": 0.0, "atoms": ["Al 0.00 0.00 0.00", "P -2.21 -0.86 0.05", "P 1.07 -0.80 1.96", "P 1.07 -0.80 -1.98", "P -0.03 2.39 0.02", "In 1.75 -3.26 1.52", "In -3.49 -0.01 -2.00", "In -2.07 -3.45 0.12", "In 3.49 -0.04 -2.03", "In 3.47 0.04 2.10", "In 2.34 3.31 0.05", "In -3.49 0.00 2.09", "In -1.21 3.34 -2.03", "In -1.21 3.34 2.08", "In -0.03 0.04 -4.13", "In -0.02 0.03 4.14", "In 0.55 -3.27 -2.59", "P 0.29 -4.34 -0.25"]}, "in_the_perfect_crystal": {"nearest_atoms": "4 P at 2.40 Å", "ang_off_its_site": 0.0, "host_atoms_that_moved_over_0.3_bonds": 0, "Lowdin_charge_e": 0.41, "moment_added_to_the_cell_muB": 0.0, "relaxation_volume_from_the_cell's_pressure_ang3": -12.1, "atoms": ["Al 0.00 0.00 0.00", "P 0.00 2.40 0.00", "P -2.27 -0.80 0.00", "P 1.13 -0.80 1.97", "P 1.13 -0.80 -1.97", "In 3.58 0.00 2.06", "In -1.19 3.37 2.07", "In 1.19 -3.37 2.06", "In 3.57 0.00 -2.07", "In -3.58 0.00 2.07", "In -1.19 3.37 -2.07", "In 1.19 -3.37 -2.07", "In 2.38 3.37 0.00", "In -3.57 0.00 -2.07", "In -2.38 -3.37 0.00", "In 0.00 0.00 4.14", "In 0.00 0.00 -4.14"]}}, "run_times": ["r²SCAN relaxation of the host alone in the dipole's cell, with a search for lower electronic states, in our DFT code (576 atoms): 53 s on one H100.", "a search of a defect's sites and shapes, with the learned potential PET-MAD, 2 runs (576 atoms): 192 to 209 s each on 16 vCPUs (AMD EPYC).", "r²SCAN relaxation of the defect in the dipole's cell, with a search for lower electronic states, in our DFT code, 23 runs (576 atoms): 48 to 374 s each on one H100.", "relaxations with a learned potential, and not DFT, 7 runs (576 atoms): 2 to 14 s each on one shared H100.", "r²SCAN relaxation of the host after the guest has left, in the dipole's cell, with a search for lower electronic states, in our DFT code, 2 runs (576 atoms): 69 to 74 s each on one H100.", "HSE06 single point of the defect in the dipole's cell, with a search for lower electronic states, in our DFT code, 3 runs (576 atoms): 123 to 128 s each on one H100.", "HSE06 single point of the host alone in the dipole's cell, with a search for lower electronic states, in our DFT code (576 atoms): 114 s on one H100.", "r²SCAN relaxation of carriers that the clean core traps, in the dipole's cell, with a search for lower electronic states, in our DFT code (576 atoms): 54 s on one H100.", "HSE06 single point of carriers that the clean core traps, in the dipole's cell, with a search for lower electronic states, in our DFT code (576 atoms): 113 s on one H200.", "r²SCAN relaxation of carriers that the clean core traps, in the dipole's cell, with a search for lower electronic states, in our DFT code (576 atoms): 85 s on one H200.", "dielectric-dependent r²SCAN hybrid single point of the defect in the dipole's cell, with a search for lower electronic states, in our DFT code (576 atoms): 154 s on one H100.", "dielectric-dependent r²SCAN hybrid single point of the host alone in the dipole's cell, with a search for lower electronic states, in our DFT code (576 atoms): 139 s on one H200.", "r²SCAN relaxation of the host alone in the perfect supercell, with a search for lower electronic states, in our DFT code (576 atoms): 46 s on one H100.", "r²SCAN relaxation of the defect in the perfect supercell, with a search for lower electronic states, in our DFT code, 3 runs (576 atoms): 49 to 65 s each on one H100.", "HSE06 single point of the defect in the perfect supercell, with a search for lower electronic states, in our DFT code (576 atoms): 124 s on one H100.", "HSE06 single point of the host alone in the perfect supercell, with a search for lower electronic states, in our DFT code (576 atoms): 111 s on one H200.", "dielectric-dependent r²SCAN hybrid single point of the defect in the perfect supercell, with a search for lower electronic states, in our DFT code (576 atoms): 165 s on one H100.", "dielectric-dependent r²SCAN hybrid single point of the host alone in the perfect supercell, with a search for lower electronic states, in our DFT code (576 atoms): 148 s on one H200."]}